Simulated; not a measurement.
{"formula": "LaCoGe", "space_group": "P4/nmm", "property": "shifts of the vibrations at Γ with pressure", "method": {"name": "harmonic modes at Γ, from force constants by displacements in r²SCAN, in cells with 2% less and more volume, with the shape and atoms relaxed, in the same magnetic order", "program": "The DFT code, with our own scripts for the modes and their slopes", "known_error": "In our only test on a metal, Sb, the slope was nearly twice the measured one, while in 14 insulators without moments, half of 62 measured slopes, all under 10 cm⁻¹ per GPa, were met within 0.4."}, "notes": ["A Grüneisen parameter is −d ln ν/d ln V, and a slope is that times the frequency over the bulk modulus, both at zero pressure and 0 K.", "In our tests, two codes' Grüneisen parameters differed by up to 0.15 for lines above 170 cm⁻¹, and mostly by up to 0.4 for those from 90 to 150, and none under 90 was compared. For a line near 90 cm⁻¹ that pressure softens fast, they were −5.9 and −4.4.", "In our tests on 20 non-magnetic metals in r²SCAN, 1.5 times the k-points along each axis changed the highest line's Grüneisen parameter by 3% or less in 18, and by 10 and 14% in the other two.", "The magnetic order lowers the symmetry, and so splits some lines. Their means are given.", "The k-points can move a metal's low modes far: in our tests a denser mesh raised one by half in one metal, and made a large imaginary one real in another.", "The remaining notes are on the crystal's structure and ground state.", "r²SCAN puts the magnetic metals Cr, Fe and Co too low in energy beside many of their compounds, so one that has been made can seem unstable, most of all where that element is among its competing phases.", "r²SCAN can give a metal moments that are too large, or that the real one lacks, and can choose the wrong order."], "caution": "Some of these results are doubtful; see the notes after them.", "structure": {"origin_choice": 2, "cell": {"a": 4.319, "c": 6.807}, "sites": [["La", "2c", 0.25, 0.25, 0.3036], ["Co", "2a", 0.75, 0.25, 0], ["Ge", "2c", 0.25, 0.25, 0.8192]], "relaxed_in": "r²SCAN", "starting_structure": "a measured one from the Crystallography Open Database"}, "values": {"highest_mode_slope_cm-1_per_GPa": 5.6, "highest_mode_gruneisen_parameter": 1.58, "least_gruneisen_parameter_of_modes_from_50_cm-1": 0.5, "modes": [{"frequency_cm-1": 97, "symmetry": "Eg", "allowed_in": "Raman", "gruneisen_parameter": 0.5, "slope_cm-1_per_GPa": 0.8, "kinetic_energy_and_motion": "La 85%"}, {"frequency_cm-1": 121, "symmetry": "A1g", "allowed_in": "Raman", "gruneisen_parameter": 0.6, "slope_cm-1_per_GPa": 1.2, "kinetic_energy_and_motion": "La 95%"}, {"frequency_cm-1": 140, "symmetry": "Eg", "allowed_in": "Raman", "gruneisen_parameter": 0.8, "slope_cm-1_per_GPa": 1.8, "kinetic_energy_and_motion": "Co 48%, Ge 40%"}, {"frequency_cm-1": 141, "symmetry": "Eu", "allowed_in": "infrared", "gruneisen_parameter": 0.7, "slope_cm-1_per_GPa": 1.6, "kinetic_energy_and_motion": "La 46%, Co 40%"}, {"frequency_cm-1": 152, "symmetry": "A2u", "allowed_in": "infrared", "gruneisen_parameter": 1.0, "slope_cm-1_per_GPa": 2.5, "kinetic_energy_and_motion": "La 48%, Ge 39%"}, {"frequency_cm-1": 167, "symmetry": "A1g", "allowed_in": "Raman", "gruneisen_parameter": 1.5, "slope_cm-1_per_GPa": 4.1, "kinetic_energy_and_motion": "Ge 95%"}, {"frequency_cm-1": 173, "symmetry": "B1g", "allowed_in": "Raman", "gruneisen_parameter": 0.94, "slope_cm-1_per_GPa": 2.7, "kinetic_energy_and_motion": "Co 100%"}, {"frequency_cm-1": 201, "symmetry": "Eu", "allowed_in": "infrared", "gruneisen_parameter": 1.73, "slope_cm-1_per_GPa": 5.7, "kinetic_energy_and_motion": "Ge 59%, Co 38%; stretches Co–Ge"}, {"frequency_cm-1": 203, "symmetry": "A2u", "allowed_in": "infrared", "gruneisen_parameter": 1.13, "slope_cm-1_per_GPa": 3.7, "kinetic_energy_and_motion": "Co 65%, Ge 34%; stretches Co–Ge"}, {"frequency_cm-1": 218, "symmetry": "Eg", "allowed_in": "Raman", "gruneisen_parameter": 1.58, "slope_cm-1_per_GPa": 5.6, "kinetic_energy_and_motion": "Co 50%, Ge 46%; stretches Co–Ge"}], "bulk_modulus_GPa": 61, "percent_change_of_axes_for_1_percent_of_volume": {"a": 0.29, "c": 0.41}}, "ground_state": {"method": "r²SCAN", "program": "dft", "energy_above_hull_meV_per_atom": 37, "magnetic_order": "antiferromagnetic"}, "notes_on_the_results": {"notes": ["If it's really a metal, free electrons largely hide the infrared lines.", "A separate calculation of its harmonic spectrum, by frozen waves, found no imaginary mode at its own wavevectors.", "The remaining notes are on the crystal's structure and ground state.", "In its magnetic order, a distortion shifts atoms by up to 0.05 Å, which is averaged out in the structure that is given."]}, "run_times": {"this_property": ["r²SCAN relaxation in a fixed cell, 9 runs (24 atoms, 192 k-points, spin-polarised): from 75 s (2 steps) to 2.2 min (4 steps) on 16 vCPUs (AMD EPYC), summing to 16 min.", "r²SCAN finite-difference Γ-point phonons with their ground state, 3 runs (24 atoms, 192 k-points, spin-polarised): 5.2 to 6.1 h each on 16 vCPUs (AMD EPYC), summing to 17 h.", "Together these used 279 vCPU-hours."]}}